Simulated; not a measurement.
{"formula": "NbIrSe4", "space_group": "Cm", "property": "Raman spectrum", "method": {"name": "harmonic modes at Γ, from force constants by displacements in r²SCAN+rVV10, and Born charges and Raman tensors by perturbation theory in r²SCAN, with Placzek's formula for a powder's areas at 532 nm and 300 K, off resonance", "program": "The DFT code, with our own scripts for the modes, their symmetries and their areas", "known_error": "In our tests on 40 insulators, half of 110 measured Raman lines were met within 1.4%, and nine in ten within 7%."}, "notes": ["Strongest means of largest area. Widths aren't calculated, and a narrow line may stand taller.", "Only a few kinds of bond are examined in naming a mode's motion, so it may also stretch others.", "Polar modes are given at their transverse frequencies, with only the Raman area that is scattered within about 15 cm⁻¹ of those. Their longitudinal and oblique waves scatter at other frequencies, and are left out of the lines, the total and the shares.", "Stability away from Γ wasn't calculated.", "The values leave out spin–orbit coupling."], "caution": "Some of these results are doubtful; see the notes after them.", "structure": {"cell": {"a": 13.208, "b": 3.598, "c": 5.873, "beta": 109.68}, "sites": [["Ir", "2a", 0, 0, 0], ["Nb", "2a", 0.49, 0, 0.5967], ["Se", "2a", 0.1034, 0, 0.4494], ["Se", "2a", 0.3927, 0, 0.1084], ["Se", "2a", 0.6344, 0, 0.9905], ["Se", "2a", 0.8526, 0, 0.5953]], "relaxed_in": "r²SCAN+rVV10", "starting_structure": "a calculated one from the Alexandria database"}, "values": {"lines_allowed_by_symmetry": 15, "strongest_line_cm-1": null, "strongest_line_percent_of_area": null, "strongest_line_efficiency_1e-9_per_cm_per_sr": null, "total_efficiency_1e-9_per_cm_per_sr": null, "lines": [{"frequency_cm-1": 103, "symmetry": "A″", "area_percent_of_strongest": null, "kinetic_energy_and_motion": "Se 60%, Ir 25%, Nb 15%"}, {"frequency_cm-1": 105, "symmetry": "A′", "area_percent_of_strongest": null, "kinetic_energy_and_motion": "Se 69%, Nb 16%, Ir 15%"}, {"frequency_cm-1": 127, "symmetry": "A″", "area_percent_of_strongest": null, "kinetic_energy_and_motion": "Se 77%, Nb 23%; stretches Nb–Se"}, {"frequency_cm-1": 159, "symmetry": "A′", "area_percent_of_strongest": null, "kinetic_energy_and_motion": "Se 74%"}, {"frequency_cm-1": 169, "symmetry": "A′", "area_percent_of_strongest": null, "kinetic_energy_and_motion": "Se 86%"}, {"frequency_cm-1": 170, "symmetry": "A″", "area_percent_of_strongest": null, "kinetic_energy_and_motion": "Se 89%; stretches Ir–Se"}, {"frequency_cm-1": 177, "symmetry": "A′", "area_percent_of_strongest": null, "kinetic_energy_and_motion": "Se 82%, Ir 16%; stretches Ir–Se"}, {"frequency_cm-1": 183, "symmetry": "A′", "area_percent_of_strongest": null, "kinetic_energy_and_motion": "Se 76%, Ir 17%"}, {"frequency_cm-1": 191, "symmetry": "A″", "area_percent_of_strongest": null, "kinetic_energy_and_motion": "Se 60%, Nb 40%; stretches Nb–Se"}, {"frequency_cm-1": 213, "symmetry": "A′", "area_percent_of_strongest": null, "kinetic_energy_and_motion": "Se 77%; stretches Ir–Se"}, {"frequency_cm-1": 220, "symmetry": "A″", "area_percent_of_strongest": null, "kinetic_energy_and_motion": "Se 61%, Ir 38%; stretches Ir–Se"}, {"frequency_cm-1": 225, "symmetry": "A′", "area_percent_of_strongest": null, "kinetic_energy_and_motion": "Se 63%, Ir 30%; stretches Ir–Se"}, {"frequency_cm-1": 235, "symmetry": "A′", "area_percent_of_strongest": null, "kinetic_energy_and_motion": "Se 79%, Ir 16%; stretches Ir–Se and Nb–Se"}, {"frequency_cm-1": 268, "symmetry": "A′", "area_percent_of_strongest": null, "kinetic_energy_and_motion": "Nb 53%, Se 44%; stretches Nb–Se"}, {"frequency_cm-1": 324, "symmetry": "A′", "area_percent_of_strongest": null, "kinetic_energy_and_motion": "Nb 52%, Se 45%; stretches Nb–Se"}], "optical_modes_by_where_symmetry_allows_them": {"Raman and infrared": "10A′ + 5A″"}, "mean_electronic_permittivity": 15.48}, "ground_state": {"method": "r²SCAN+rVV10", "program": "dft", "energy_above_hull_meV_per_atom": 10, "magnetic_order": "none"}, "notes_on_the_results": {"notes": ["Those differ slightly, which adds to the error of any difference between the runs, and can by itself fail a check.", "In r²SCAN+rVV10 the least direct gap is only 0.49 eV, under our limit of 0.7 eV, below which a response of third order depends strongly on the gap, and may not be converged. So the lines' areas are unsettled, and nothing that rests on them counts as a value.", "By the unsettled areas, the line of largest area, at 159 cm⁻¹ and of symmetry A′, has an efficiency of 152289 × 10⁻⁹ per cm and steradian, and 40% of the area of all the transverse lines. Together, they have 382089 × 10⁻⁹ per cm and steradian.", "In the vibration at 159 cm⁻¹, with the largest move of an atom taken as 0.1 Å, the first-order changes of length include −0.04 to +0.05 Å for Nb–Se (2.45 to 2.72 Å long, and changing most at 2.72) and −0.01 to +0.06 Å for Ir–Se (2.50 to 2.54 Å long, and changing most at 2.51).", "For the three strongest lines by the unsettled areas, the sites with at least 15% of the kinetic energy are: Se1 (25%), Se3 (21%) and Se4 (20%) in the A′ line at 159 cm⁻¹; Se1 (67%) and Nb (23%) in the A″ line at 127 cm⁻¹; Nb (53%) and Se4 (26%) in the A′ line at 268 cm⁻¹. An element's sites are numbered in the structure's order.", "With a least direct gap of only 0.49 eV in r²SCAN+rVV10, the Raman strengths are rough, and in our test a gap of 1.2 eV gave ZnO the wrong strongest line. They grow fast as a gap narrows, so any error in the gap shows in them, and a laser of 2.33 eV that is near the real gap, or above it, gives other strengths, by resonance.", "The remaining notes are on the crystal's structure and ground state.", "The crystal lies 10 meV per atom above another structure of this formula, one built by analogy with a form of NbIrTe₄, in space group Pmn2_1.", "In r²SCAN+rVV10, a gap as narrow as this crystal's is often half the real one, or less."]}, "run_times": {"this_property": ["r²SCAN+rVV10 finite-difference Γ-point phonons with their ground state (6 atoms, 336 k-points): 2.9 min on 16 vCPUs (Intel Xeon).", "r²SCAN DFPT permittivity and Born charges with their ground state (6 atoms, 336 k-points, 2,304-point k-mesh for the density and further k-points of its own for the field's response): 6.3 min on 16 vCPUs (Intel Xeon).", "r²SCAN DFPT Raman tensors and χ⁽²⁾ with their ground state (6 atoms, 196 k-points, 2,560-point non-uniform k-mesh for the field's response in a reduced basis): 3.0 h on 16 vCPUs (Intel Xeon).", "r²SCAN DFPT Raman tensors and χ⁽²⁾ with their ground state (6 atoms, 486 k-points, 5,733-point k-mesh for the density and further k-points of its own for the field's response): 23 min on 32 vCPUs (Intel Xeon).", "Together these used 62 vCPU-hours."]}}